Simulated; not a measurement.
{"formula": "K2Zn3SnP4", "space_group": "Cm", "property": "electric field gradients and quadrupole couplings", "method": {"name": "r²SCAN", "program": "dft", "known_error": "In our tests on 74 crystals, 83 quadrupole couplings of various elements lay typically 10% from the measured ones, and within 25% four times in five, though small ones can be far off."}, "notes": ["The gradients are for atoms at rest. Vzz is the tensor's principal value of largest size. A coupling is the size of eQVzz/h, for the isotope's tabulated quadrupole moment Q (Stone, IAEA, INDC(NDS)-0833, 2021). A site's number counts its element's sites in the structure's order.", "Spin–orbit coupling is left out, which can move the gradients at and beside Sn. In our tests it moved some heavy elements' by next to nothing, and Bi's in Bi₂Se₃ by over half."], "caution": "The crystal's structure or ground state is in some doubt; see the notes after the results.", "values": {"sites": {"K1": {"Vzz_1e21_V_per_m2": -1.89, "asymmetry": 0.19, "isotope": "39K", "quadrupole_coupling_size_MHz": 2.76, "highest_NQR_line_MHz": 1.39}, "K2": {"Vzz_1e21_V_per_m2": -1.82, "asymmetry": 0.46, "isotope": "39K", "quadrupole_coupling_size_MHz": 2.66, "highest_NQR_line_MHz": 1.38}, "Zn1": {"Vzz_1e21_V_per_m2": 12.7, "asymmetry": 0.31, "Vzz_axis": "at 83° to its shortest bond (to P)", "isotope": "67Zn", "quadrupole_coupling_size_MHz": 37.5, "highest_NQR_line_MHz": 11.0}, "Zn2": {"Vzz_1e21_V_per_m2": 2.51, "asymmetry": 0.52, "Vzz_axis": "towards a neighbouring P", "isotope": "67Zn", "quadrupole_coupling_size_MHz": 7.39, "highest_NQR_line_MHz": 2.11}, "Zn3": {"Vzz_1e21_V_per_m2": 8.8, "asymmetry": 0.55, "Vzz_axis": "at 79° to its shortest bond (to P)", "isotope": "67Zn", "quadrupole_coupling_size_MHz": 25.9, "highest_NQR_line_MHz": 7.39}, "Sn": {"Vzz_1e21_V_per_m2": -5.88, "asymmetry": 0.06}, "P1": {"Vzz_1e21_V_per_m2": 0.66, "asymmetry": 0.47}, "P2": {"Vzz_1e21_V_per_m2": -7.33, "asymmetry": 0.64}, "P3": {"Vzz_1e21_V_per_m2": 3.8, "asymmetry": 0.2}, "P4": {"Vzz_1e21_V_per_m2": 7.27, "asymmetry": 0.11}}}, "structure": {"cell": {"a": 17.607, "b": 4.052, "c": 7.01, "beta": 113.31}, "sites": [["K", "2a", 0, 0, 0], ["K", "2a", 0.4927, 0, 0.5], ["Zn", "2a", 0.1599, 0, 0.82], ["Zn", "2a", 0.2923, 0, 0.6175], ["Zn", "2a", 0.6685, 0, 0.3533], ["Sn", "2a", 0.804, 0, 0.1464], ["P", "2a", 0.1373, 0, 0.4731], ["P", "2a", 0.3543, 0, 0.0051], ["P", "2a", 0.6469, 0, 0.9861], ["P", "2a", 0.8482, 0, 0.5329]], "relaxed_in": "r²SCAN", "starting_structure": "a calculated one, made by putting other elements into a structure from the Materials Project or the Crystallography Open Database and relaxing it with the learned potential PET-OMat"}, "ground_state": {"method": "r²SCAN", "program": "dft", "energy_above_hull_meV_per_atom": 10, "magnetic_order": "none"}, "notes_on_the_results": {"notes": ["The remaining notes are on the crystal's structure and ground state.", "In r²SCAN, a gap as narrow as this crystal's is often half the real one, or less."]}, "run_times": {"this_property": ["r²SCAN single point with electric field gradients (10 atoms, 200 k-points): 60 s on 4 vCPUs (Intel Xeon)."]}}